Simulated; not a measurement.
{"formula": "Ga6GeTe10", "space_group": "C2", "property": "electric field gradients and quadrupole couplings", "method": {"name": "r²SCAN+rVV10", "program": "dft", "known_error": "In our tests on 74 crystals, 83 quadrupole couplings of various elements lay typically 10% from the measured ones, and within 25% four times in five, though small ones can be far off."}, "notes": ["The gradients are for atoms at rest. Vzz is the tensor's principal value of largest size. A coupling is the size of eQVzz/h, for the isotope's tabulated quadrupole moment Q (Stone, IAEA, INDC(NDS)-0833, 2021). A site's number counts its element's sites in the structure's order.", "Spin–orbit coupling is left out, which can move the gradients at and beside Te. In our tests it moved some heavy elements' by next to nothing, and Bi's in Bi₂Se₃ by over half.", "The remaining notes are on the crystal's structure and ground state.", "Without spin–orbit coupling, a narrow gap in r²SCAN+rVV10 of a compound of Sb, Te, Hg or Tl can be too wide as well as too narrow.", "With spin–orbit coupling a gap in r²SCAN+rVV10 is usually too narrow, so it needn't be nearer the real one than the gap without."], "caution": "Some of these results are doubtful; see the notes after them.", "values": {"sites": {"Ga1": {"Vzz_1e21_V_per_m2": 4.78, "asymmetry": 0.96, "Vzz_axis": "at 88° to its shortest bond (to Te)", "isotope": "69Ga", "quadrupole_coupling_size_MHz": 19.8, "highest_NQR_line_MHz": 11.3}, "Ga2": {"Vzz_1e21_V_per_m2": 2.54, "asymmetry": 0.58, "Vzz_axis": "at 83° to its shortest bond (to Te)", "isotope": "69Ga", "quadrupole_coupling_size_MHz": 10.5, "highest_NQR_line_MHz": 5.54}, "Ga3": {"Vzz_1e21_V_per_m2": 2.56, "asymmetry": 0.62, "Vzz_axis": "at 59° to its shortest bond (to Te)", "isotope": "69Ga", "quadrupole_coupling_size_MHz": 10.6, "highest_NQR_line_MHz": 5.62}, "Ga4": {"Vzz_1e21_V_per_m2": 2.13, "asymmetry": 0.56, "Vzz_axis": "at 88° to its shortest bond (to Te)", "isotope": "69Ga", "quadrupole_coupling_size_MHz": 8.79, "highest_NQR_line_MHz": 4.62}, "Ga5": {"Vzz_1e21_V_per_m2": -4.13, "asymmetry": 0.76, "Vzz_axis": "towards a neighbouring Te", "isotope": "69Ga", "quadrupole_coupling_size_MHz": 17.1, "highest_NQR_line_MHz": 9.33}, "Ga6": {"Vzz_1e21_V_per_m2": 3.95, "asymmetry": 0.94, "Vzz_axis": "at 89° to its shortest bond (to Te)", "isotope": "69Ga", "quadrupole_coupling_size_MHz": 16.3, "highest_NQR_line_MHz": 9.3}, "Ge": {"Vzz_1e21_V_per_m2": 1.68, "asymmetry": 0.39, "isotope": "73Ge", "quadrupole_coupling_size_MHz": 7.98, "highest_NQR_line_MHz": 1.31}, "Te1": {"Vzz_1e21_V_per_m2": -26.9, "asymmetry": 0.89}, "Te2": {"Vzz_1e21_V_per_m2": -32.7, "asymmetry": 0.35}, "Te3": {"Vzz_1e21_V_per_m2": -53.5, "asymmetry": 0.27}, "Te4": {"Vzz_1e21_V_per_m2": -43.3, "asymmetry": 0.31}, "Te5": {"Vzz_1e21_V_per_m2": -13.4, "asymmetry": 0.98}, "Te6": {"Vzz_1e21_V_per_m2": -14.0, "asymmetry": 0.24}, "Te7": {"Vzz_1e21_V_per_m2": -15.6, "asymmetry": 0.46}, "Te8": {"Vzz_1e21_V_per_m2": -22.5, "asymmetry": 0.24}, "Te9": {"Vzz_1e21_V_per_m2": -13.9, "asymmetry": 0.43}, "Te10": {"Vzz_1e21_V_per_m2": -24.9, "asymmetry": 0.71}, "Te11": {"Vzz_1e21_V_per_m2": -15.8, "asymmetry": 0.82}}}, "structure": {"cell": {"a": 14.558, "b": 14.305, "c": 10.176, "beta": 90.04}, "sites": [["Ga", "4c", 0.0408, 0, 0.1661], ["Ga", "4c", 0.0448, 0.4883, 0.6701], ["Ga", "4c", 0.1394, 0.7993, 0.9295], ["Ga", "4c", 0.2078, 0.4187, 0.3779], ["Ga", "4c", 0.2192, 0.1357, 0.3379], ["Ga", "4c", 0.2481, 0.369, 0.7487], ["Ge", "4c", 0.1373, 0.6525, 0.2547], ["Te", "2a", 0, 0.6949, 0], ["Te", "2b", 0, 0.6164, 0.5], ["Te", "4c", 0.059, 0.1705, 0.242], ["Te", "4c", 0.0864, 0.8756, 0.3406], ["Te", "4c", 0.0992, 0.4583, 0.1786], ["Te", "4c", 0.1184, 0.3335, 0.5691], ["Te", "4c", 0.1281, 0.9817, 0.9336], ["Te", "4c", 0.1704, 0.7841, 0.6714], ["Te", "4c", 0.1822, 0.5331, 0.8286], ["Te", "4c", 0.2085, 0.0791, 0.5864], ["Te", "4c", 0.2252, 0.2359, 0.923]], "relaxed_in": "r²SCAN+rVV10", "starting_structure": "a guess, made by putting other elements into another crystal's structure, and relaxing or resizing it with learned potentials"}, "ground_state": {"method": "r²SCAN+rVV10", "program": "dft", "energy_above_hull_meV_per_atom": 6, "magnetic_order": "none"}, "notes_on_the_results": {"notes": ["By Löwdin's projections, Ga1's p orbital along the axis of Vzz holds 0.59 electrons, and the two across it 0.64 each on average; Ga5's p orbital along the axis of Vzz holds 0.66 electrons, and the two across it 0.62 each on average; Ga6's p orbital along the axis of Vzz holds 0.60 electrons, and the two across it 0.64 each on average. These counts move charge from anions to cations, so they compare only between sites with like neighbours, and to about 0.03 electron. In our tests an imbalance of under 0.2 electron followed the gradient poorly.", "Where the asymmetry is near 1, Vzz's sign and axis say little.", "The remaining notes are on the crystal's structure and ground state.", "The ground state's band edges weren't searched for again with spin–orbit coupling, so its gap with that may be too wide."]}, "run_times": {"this_property": ["r²SCAN+rVV10 single point with electric field gradients (34 atoms, 36 k-points): 46 s on 16 vCPUs (AMD EPYC).", "r²SCAN+rVV10 single point (34 atoms, 36 k-points): 1.7 min on 16 vCPUs (Intel Xeon).", "Together these used 40 vCPU-minutes."]}}